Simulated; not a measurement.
{"series": "dissociative adsorption, as the crystal changes (reaction: Zn(CH₃)₂(g) → ZnCH₃* + CH₃*; face: (111)A-2×2; cover of the other sites: none; site: two bonded surface atoms)", "what_changes": "the crystal", "about": "These values are gathered from the members' own records, and the series may have further members that aren't given here. A pair of members is compared in the methods that have both. The methods disagree on it if two put it in opposite orders, each by more than any stated margin, and it's otherwise too close to tell if one is within that margin. Signs are counted likewise. A percentage is null where the mean size is within the margin. Agreement between methods doesn't show that they're right.", "quantities": [{"quantity": "the barrier from the lowest earlier minimum on the surface to the saddle, in eV", "methods_and_checks": ["Plane-wave PAW DFT on slabs in the DFT code, with no zero-point terms. A learned potential proposed the structures, r²SCAN+rVV10 converged them, and any other method is a single point on those. This sort of step missed our check against measurements. Against 3 measured activation energies of hydrides' and HCl's sticking on Si(001) and Ge(001), with zero-point terms added and the lowest of our mechanisms for each, r²SCAN+rVV10 was off by 0.33 eV on average (98% of their mean size), and too low in each. On the same structures the error was 0.26 eV (77%) in HSE06-D3(BJ), 0.21 eV (62%) in rev-vdW-DF2, 0.19 eV (57%) in RPBE. An apparent activation energy of sticking is only a rough measure of the saddle's energy from the gas. RPBE has no dispersion term, so can put a state that dispersion binds, as it does a large adsorbed molecule, far too high. The methods' agreement is therefore also counted without it."], "members": [{"member": "GaAs, at two bonded surface atoms (bare Ga and bare As)", "note": "Its own record lists a doubt.", "r²SCAN+rVV10": 0.12, "HSE06-D3(BJ)": 0.15, "rev-vdW-DF2": 0.29, "RPBE": 0.31, "ωB97M-V": 0.27}, {"member": "InP, at two bonded surface atoms (bare In and bare P)", "r²SCAN+rVV10": 0.04, "HSE06-D3(BJ)": 0.06, "rev-vdW-DF2": 0.19, "RPBE": 0.19, "ωB97M-V": 0.11}], "agreement": {"margin": 0.03, "all methods but RPBE": {"on_each_member's_sign": {"agree": 2, "disagree": 0}, "on_each_pair's_order": {"agree": 1, "disagree": 0}}, "all methods": {"on_each_member's_sign": {"agree": 2, "disagree": 0}, "on_each_pair's_order": {"agree": 1, "disagree": 0}}, "HSE06-D3(BJ) against r²SCAN+rVV10": {"on_each_member's_sign": {"agree": 2, "disagree": 0}, "on_each_pair's_order": {"agree": 1, "disagree": 0}, "mean_difference": 0.025, "mean_absolute_difference_as_percent_of_the_mean_size": 31.2, "mean_absolute_difference_in_changes_between_members_as_percent_of_their_mean_size": 12.5}, "rev-vdW-DF2 against r²SCAN+rVV10": {"on_each_member's_sign": {"agree": 2, "disagree": 0}, "on_each_pair's_order": {"agree": 1, "disagree": 0}, "mean_difference": 0.16, "mean_absolute_difference_as_percent_of_the_mean_size": 200.0, "mean_absolute_difference_in_changes_between_members_as_percent_of_their_mean_size": 25.0}, "ωB97M-V against r²SCAN+rVV10": {"on_each_member's_sign": {"agree": 2, "disagree": 0}, "on_each_pair's_order": {"agree": 1, "disagree": 0}, "mean_difference": 0.11, "mean_absolute_difference_as_percent_of_the_mean_size": 137.5, "mean_absolute_difference_in_changes_between_members_as_percent_of_their_mean_size": 100.0}, "RPBE against r²SCAN+rVV10": {"on_each_member's_sign": {"agree": 2, "disagree": 0}, "on_each_pair's_order": {"agree": 1, "disagree": 0}, "mean_difference": 0.17, "mean_absolute_difference_as_percent_of_the_mean_size": 212.5, "mean_absolute_difference_in_changes_between_members_as_percent_of_their_mean_size": 50.0}}}, {"quantity": "the largest rise on the whole way from the reactants to the products, any desorption included, in eV", "methods_and_checks": ["Plane-wave PAW DFT on slabs in the DFT code, with no zero-point terms. A learned potential proposed the structures, r²SCAN+rVV10 converged them, and any other method is a single point on those. This sort of step missed our check against measurements. Against 3 measured activation energies of hydrides' and HCl's sticking on Si(001) and Ge(001), with zero-point terms added and the lowest of our mechanisms for each, r²SCAN+rVV10 was off by 0.33 eV on average (98% of their mean size), and too low in each. On the same structures the error was 0.26 eV (77%) in HSE06-D3(BJ), 0.21 eV (62%) in rev-vdW-DF2, 0.19 eV (57%) in RPBE. An apparent activation energy of sticking is only a rough measure of the saddle's energy from the gas. RPBE has no dispersion term, so can put a state that dispersion binds, as it does a large adsorbed molecule, far too high. The methods' agreement is therefore also counted without it."], "members": [{"member": "GaAs, at two bonded surface atoms (bare Ga and bare As)", "note": "Its own record lists a doubt.", "r²SCAN+rVV10": 0.12, "HSE06-D3(BJ)": 0.15, "rev-vdW-DF2": 0.29, "RPBE": 0.57, "ωB97M-V": 0.27}, {"member": "InP, at two bonded surface atoms (bare In and bare P)", "r²SCAN+rVV10": 0.04, "HSE06-D3(BJ)": 0.06, "rev-vdW-DF2": 0.19, "RPBE": 0.43, "ωB97M-V": 0.11}], "agreement": {"margin": 0.03, "all methods but RPBE": {"on_each_member's_sign": {"agree": 2, "disagree": 0}, "on_each_pair's_order": {"agree": 1, "disagree": 0}}, "all methods": {"on_each_member's_sign": {"agree": 2, "disagree": 0}, "on_each_pair's_order": {"agree": 1, "disagree": 0}}, "HSE06-D3(BJ) against r²SCAN+rVV10": {"on_each_member's_sign": {"agree": 2, "disagree": 0}, "on_each_pair's_order": {"agree": 1, "disagree": 0}, "mean_difference": 0.025, "mean_absolute_difference_as_percent_of_the_mean_size": 31.2, "mean_absolute_difference_in_changes_between_members_as_percent_of_their_mean_size": 12.5}, "rev-vdW-DF2 against r²SCAN+rVV10": {"on_each_member's_sign": {"agree": 2, "disagree": 0}, "on_each_pair's_order": {"agree": 1, "disagree": 0}, "mean_difference": 0.16, "mean_absolute_difference_as_percent_of_the_mean_size": 200.0, "mean_absolute_difference_in_changes_between_members_as_percent_of_their_mean_size": 25.0}, "ωB97M-V against r²SCAN+rVV10": {"on_each_member's_sign": {"agree": 2, "disagree": 0}, "on_each_pair's_order": {"agree": 1, "disagree": 0}, "mean_difference": 0.11, "mean_absolute_difference_as_percent_of_the_mean_size": 137.5, "mean_absolute_difference_in_changes_between_members_as_percent_of_their_mean_size": 100.0}, "RPBE against r²SCAN+rVV10": {"on_each_member's_sign": {"agree": 2, "disagree": 0}, "on_each_pair's_order": {"agree": 1, "disagree": 0}, "mean_difference": 0.42, "mean_absolute_difference_as_percent_of_the_mean_size": 525.0, "mean_absolute_difference_in_changes_between_members_as_percent_of_their_mean_size": 75.0}}}, {"quantity": "the saddle's energy from the gas, in eV", "methods_and_checks": ["Plane-wave PAW DFT on slabs in the DFT code, with no zero-point terms. A learned potential proposed the structures, r²SCAN+rVV10 converged them, and any other method is a single point on those. This sort of step missed our check against measurements. Against 3 measured activation energies of hydrides' and HCl's sticking on Si(001) and Ge(001), with zero-point terms added and the lowest of our mechanisms for each, r²SCAN+rVV10 was off by 0.33 eV on average (98% of their mean size), and too low in each. On the same structures the error was 0.26 eV (77%) in HSE06-D3(BJ), 0.21 eV (62%) in rev-vdW-DF2, 0.19 eV (57%) in RPBE. An apparent activation energy of sticking is only a rough measure of the saddle's energy from the gas. RPBE has no dispersion term, so can put a state that dispersion binds, as it does a large adsorbed molecule, far too high. The methods' agreement is therefore also counted without it."], "members": [{"member": "GaAs, at two bonded surface atoms (bare Ga and bare As)", "note": "Its own record lists a doubt.", "r²SCAN+rVV10": -0.37, "HSE06-D3(BJ)": -0.44, "rev-vdW-DF2": -0.05, "RPBE": 0.57, "ωB97M-V": -0.26}, {"member": "InP, at two bonded surface atoms (bare In and bare P)", "r²SCAN+rVV10": -0.51, "HSE06-D3(BJ)": -0.59, "rev-vdW-DF2": -0.2, "RPBE": 0.43, "ωB97M-V": -0.45}], "agreement": {"margin": 0.03, "all methods but RPBE": {"on_each_member's_sign": {"agree": 2, "disagree": 0}, "on_each_pair's_order": {"agree": 1, "disagree": 0}}, "all methods": {"on_each_member's_sign": {"agree": 0, "disagree": 2}, "on_each_pair's_order": {"agree": 1, "disagree": 0}}, "HSE06-D3(BJ) against r²SCAN+rVV10": {"on_each_member's_sign": {"agree": 2, "disagree": 0}, "on_each_pair's_order": {"agree": 1, "disagree": 0}, "mean_difference": -0.075, "mean_absolute_difference_as_percent_of_the_mean_size": 17.0, "mean_absolute_difference_in_changes_between_members_as_percent_of_their_mean_size": 7.1}, "rev-vdW-DF2 against r²SCAN+rVV10": {"on_each_member's_sign": {"agree": 2, "disagree": 0}, "on_each_pair's_order": {"agree": 1, "disagree": 0}, "mean_difference": 0.315, "mean_absolute_difference_as_percent_of_the_mean_size": 71.6, "mean_absolute_difference_in_changes_between_members_as_percent_of_their_mean_size": 7.1}, "ωB97M-V against r²SCAN+rVV10": {"on_each_member's_sign": {"agree": 2, "disagree": 0}, "on_each_pair's_order": {"agree": 1, "disagree": 0}, "mean_difference": 0.085, "mean_absolute_difference_as_percent_of_the_mean_size": 19.3, "mean_absolute_difference_in_changes_between_members_as_percent_of_their_mean_size": 35.7}, "RPBE against r²SCAN+rVV10": {"on_each_member's_sign": {"agree": 0, "disagree": 2}, "on_each_pair's_order": {"agree": 1, "disagree": 0}, "mean_difference": 0.94, "mean_absolute_difference_as_percent_of_the_mean_size": 213.6, "mean_absolute_difference_in_changes_between_members_as_percent_of_their_mean_size": 0.0}}}, {"quantity": "the adsorption energy, in eV", "methods_and_checks": ["Plane-wave PAW DFT on slabs in the DFT code, with no zero-point terms. A learned potential proposed the structures, r²SCAN+rVV10 converged them, and any other method is a single point on those. This sort of step missed our check against measurements. Against 3 measured activation energies of hydrides' and HCl's sticking on Si(001) and Ge(001), with zero-point terms added and the lowest of our mechanisms for each, r²SCAN+rVV10 was off by 0.33 eV on average (98% of their mean size), and too low in each. On the same structures the error was 0.26 eV (77%) in HSE06-D3(BJ), 0.21 eV (62%) in rev-vdW-DF2, 0.19 eV (57%) in RPBE. An apparent activation energy of sticking is only a rough measure of the saddle's energy from the gas. RPBE has no dispersion term, so can put a state that dispersion binds, as it does a large adsorbed molecule, far too high. The methods' agreement is therefore also counted without it."], "members": [{"member": "GaAs, at two bonded surface atoms (bare Ga and bare As)", "note": "Its own record lists a doubt.", "r²SCAN+rVV10": -0.5, "HSE06-D3(BJ)": -0.59, "rev-vdW-DF2": -0.34, "RPBE": 0.26, "ωB97M-V": -0.52}, {"member": "InP, at two bonded surface atoms (bare In and bare P)", "r²SCAN+rVV10": -0.55, "HSE06-D3(BJ)": -0.65, "rev-vdW-DF2": -0.39, "RPBE": 0.24, "ωB97M-V": -0.55}], "agreement": {"margin": 0.03, "all methods but RPBE": {"on_each_member's_sign": {"agree": 2, "disagree": 0}, "on_each_pair's_order": {"agree": 0, "disagree": 0, "too_close_to_tell": 1}}, "all methods": {"on_each_member's_sign": {"agree": 0, "disagree": 2}, "on_each_pair's_order": {"agree": 0, "disagree": 0, "too_close_to_tell": 1}}, "HSE06-D3(BJ) against r²SCAN+rVV10": {"on_each_member's_sign": {"agree": 2, "disagree": 0}, "on_each_pair's_order": {"agree": 1, "disagree": 0}, "mean_difference": -0.095, "mean_absolute_difference_as_percent_of_the_mean_size": 18.1, "mean_absolute_difference_in_changes_between_members_as_percent_of_their_mean_size": 20.0}, "rev-vdW-DF2 against r²SCAN+rVV10": {"on_each_member's_sign": {"agree": 2, "disagree": 0}, "on_each_pair's_order": {"agree": 1, "disagree": 0}, "mean_difference": 0.16, "mean_absolute_difference_as_percent_of_the_mean_size": 30.5, "mean_absolute_difference_in_changes_between_members_as_percent_of_their_mean_size": 0.0}, "ωB97M-V against r²SCAN+rVV10": {"on_each_member's_sign": {"agree": 2, "disagree": 0}, "on_each_pair's_order": {"agree": 0, "disagree": 0, "too_close_to_tell": 1}, "mean_difference": -0.01, "mean_absolute_difference_as_percent_of_the_mean_size": 1.9, "mean_absolute_difference_in_changes_between_members_as_percent_of_their_mean_size": 40.0}, "RPBE against r²SCAN+rVV10": {"on_each_member's_sign": {"agree": 0, "disagree": 2}, "on_each_pair's_order": {"agree": 0, "disagree": 0, "too_close_to_tell": 1}, "mean_difference": 0.775, "mean_absolute_difference_as_percent_of_the_mean_size": 147.6, "mean_absolute_difference_in_changes_between_members_as_percent_of_their_mean_size": 60.0}}}, {"quantity": "the reaction energy, in eV", "methods_and_checks": ["Plane-wave PAW DFT on slabs in the DFT code, with no zero-point terms. A learned potential proposed the structures, r²SCAN+rVV10 converged them, and any other method is a single point on those. This sort of step missed our check against measurements. Against 3 measured activation energies of hydrides' and HCl's sticking on Si(001) and Ge(001), with zero-point terms added and the lowest of our mechanisms for each, r²SCAN+rVV10 was off by 0.33 eV on average (98% of their mean size), and too low in each. On the same structures the error was 0.26 eV (77%) in HSE06-D3(BJ), 0.21 eV (62%) in rev-vdW-DF2, 0.19 eV (57%) in RPBE. An apparent activation energy of sticking is only a rough measure of the saddle's energy from the gas. RPBE has no dispersion term, so can put a state that dispersion binds, as it does a large adsorbed molecule, far too high. The methods' agreement is therefore also counted without it."], "members": [{"member": "GaAs, at two bonded surface atoms (bare Ga and bare As)", "note": "Its own record lists a doubt.", "r²SCAN+rVV10": -1.72, "HSE06-D3(BJ)": -1.87, "rev-vdW-DF2": -1.2, "RPBE": -0.55, "ωB97M-V": -1.59}, {"member": "InP, at two bonded surface atoms (bare In and bare P)", "r²SCAN+rVV10": -1.88, "HSE06-D3(BJ)": -2.04, "rev-vdW-DF2": -1.45, "RPBE": -0.88, "ωB97M-V": -1.72}], "agreement": {"margin": 0.03, "all methods but RPBE": {"on_each_member's_sign": {"agree": 2, "disagree": 0}, "on_each_pair's_order": {"agree": 1, "disagree": 0}}, "all methods": {"on_each_member's_sign": {"agree": 2, "disagree": 0}, "on_each_pair's_order": {"agree": 1, "disagree": 0}}, "HSE06-D3(BJ) against r²SCAN+rVV10": {"on_each_member's_sign": {"agree": 2, "disagree": 0}, "on_each_pair's_order": {"agree": 1, "disagree": 0}, "mean_difference": -0.155, "mean_absolute_difference_as_percent_of_the_mean_size": 8.6, "mean_absolute_difference_in_changes_between_members_as_percent_of_their_mean_size": 6.3}, "rev-vdW-DF2 against r²SCAN+rVV10": {"on_each_member's_sign": {"agree": 2, "disagree": 0}, "on_each_pair's_order": {"agree": 1, "disagree": 0}, "mean_difference": 0.475, "mean_absolute_difference_as_percent_of_the_mean_size": 26.4, "mean_absolute_difference_in_changes_between_members_as_percent_of_their_mean_size": 56.3}, "ωB97M-V against r²SCAN+rVV10": {"on_each_member's_sign": {"agree": 2, "disagree": 0}, "on_each_pair's_order": {"agree": 1, "disagree": 0}, "mean_difference": 0.145, "mean_absolute_difference_as_percent_of_the_mean_size": 8.1, "mean_absolute_difference_in_changes_between_members_as_percent_of_their_mean_size": 18.8}, "RPBE against r²SCAN+rVV10": {"on_each_member's_sign": {"agree": 2, "disagree": 0}, "on_each_pair's_order": {"agree": 1, "disagree": 0}, "mean_difference": 1.08, "mean_absolute_difference_as_percent_of_the_mean_size": 60.3, "mean_absolute_difference_in_changes_between_members_as_percent_of_their_mean_size": 106.3}}}]}